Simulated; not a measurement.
{"film": "amorphous In–Zn oxide (In:Zn = 1:3)", "defect": "an oxygen vacancy", "method": "Plane-wave PAW DFT in VASP 6.6.1, with the potentials In_d, Ga_d_GW, Zn, O and H, at 450 eV, in a periodic amorphous cell of about 72 metal atoms, made self-consistent at the one k-point (¼, ¼, ¼). Each run begins with a rough one in PBEsol, which in a charged cell gives a BRMIX warning, as it starts from neutral atoms. Every run is a single point at a structure that r²SCAN relaxed in our DFT code, in a cell that a learned potential had quenched. A defect's structure is a minimum from a search about one site. It needn't be the lowest there, nor its charge the stable one. The cell has one defect for about 100 O, and a uniform background cancels any charge. Its O are matched to the perfect film's by the least movement, which also names any vacant site, and a distance from the defect is from the nearest of that site and its H. r²SCAN and LAK are meta-GGAs, and HSE06 is a screened hybrid. A shift is a core electron's binding energy, as XPS sees it, less its element's mean in the perfect cell. An initial-state shift has no hole, and is that of the depth of r²SCAN's 1s level, for the metals too. A shift with the hole comes from the cost in total energy of taking an electron from one atom's O 1s, In 3d, Ga 2p or Zn 2p shell and out of the cell, while the valence electrons relax, without spin, and the atoms and the other core electrons are held. That cost less the 1s level's depth is set against its mean over eight O, or two atoms of that metal, drawn at random from the perfect cell, and the difference is added to the initial-state shift. A defect's cell is aligned with the perfect one on the levels of the half of the atoms that lie furthest from the defect. The atoms described are any hydroxyl's O, the nearest metal to any H on metal and, where electrons are trapped, the nearby metal or pair of metals whose spheres gain most s electrons in r²SCAN. Beside an H, those must also match the metals that hold the electrons in our DFT code. If that leaves no O or no metal, the most changed one is added, which is that within 4 Å whose 1s level the defect moves most, up or down. In, Ga and Zn count as bonded to O within 2.65, 2.35 and 2.5 Å, and to H within 2.45, 2.2 and 2.25, and H to O within 1.3.", "film's_making": "The film is modelled by 7 cubic, periodic and stoichiometric cells of 153 atoms, with no surface and no hydrogen of their own. A learned potential cooled each from a melt, at 30 K/ps from 1,900 to 700 K, at no pressure. Most compositions were cooled more slowly, but those like this one then tend to crystallise. 3 more of this film's cells were dropped for beginning to crystallise. r²SCAN relaxed the cells to zero pressure, though a cube keeps a shear stress of about 1 GPa, and aged them: it put a vacancy (neutral, and +2) or a proton at each O, or a hydride beside each metal atom, relaxed, undid that and relaxed again, and kept any form that was over 0.04 eV lower with no O–O or metal–metal bond. A wider search can still find lower ones. A sputtered or ALD film isn't made so, and its structure may differ.", "known_errors": "An initial-state shift can have the wrong sign beside a defect: in our first 450 or so defects, r²SCAN's hole added 0.4 to 1.0 eV at a hydroxyl, and took 0.3 to 1.0 eV from a metal with trapped electrons, 0.2 ± 0.1 from a hydride's metal and 0.1 ± 0.2 from an O beside a vacancy. Beside a charged defect that was alone, with no free carriers, the shifts would be roughly 0.2 eV higher for each positive charge and lower for each negative one, which can be 100% of them, and that isn't added. The few drawn atoms leave the zero of the shifts with a hole unsure by about 0.04 eV, or 8% of a shift of 0.5 eV. In five defects' cells, a cutoff of 600 eV or four k-points moved r²SCAN's shifts by at most 0.01 eV, or 2% of their mean size. Between gases, such shifts were within about 5% of those of PySCF with all electrons, though each metal had only two or three gases. No larger cell was tried, and no second code has repeated a film.", "lab_check": "Against hydroxyls' measured O 1s shifts in eight crystalline hydroxides and oxyhydroxides, r²SCAN's were 14% (0.16 eV) off on average, mostly too small, which passes our bar of 25%. LAK's and HSE06's were 12% off. In amorphous InGaZnO₄, ZnGa₂O₄ and ZnAl₂O₄, seven separations of O 1s from a metal's line, less the same in that metal's own oxide, were 92% (0.23 eV) off in r²SCAN, which misses that bar, though the sources themselves scatter by 0.1 to 0.3 eV. The shifts of metal–metal bonds in GaSe and InSe had the right sign and were 33% too small, but are too few for a test. No shift at a vacancy or a hydride was checked.", "series": "XPS shifts: oxygen vacancies in amorphous In–Zn oxide (In:Zn = 1:3)", "cell": {"name": "cell 3, site 128", "atoms_with_no_defect": "In18 Zn54 O81", "side_Å": 12.39, "film's_density_g/cm³": 6.03}, "charge": "+2", "metals_about_the_vacant_site_in_the_perfect_film": "InZn3", "atoms_within_4_Å_of_the_defect_or_described_below,_by_their_numbers_in_this_cell,_xyz_in_Å": "the vacant site: 0.00 0.00 0.00; Zn 69: -0.01 -1.87 0.21; O 95: -1.76 -0.91 0.59; O 81: 1.81 -1.46 1.07; In 5: 1.60 0.36 2.04; Zn 59: 1.41 1.56 -1.65; Zn 31: -2.58 0.70 -0.39; O 91: -1.87 2.19 0.59; Zn 28: -1.69 -0.31 2.52; O 99: 2.70 0.00 -1.42; O 140: -0.22 0.90 2.91; O 146: 0.83 -2.61 -1.43; O 124: 2.37 1.88 1.00; O 145: -0.05 1.43 -3.07; Zn 21: 2.01 -1.47 -2.54; O 121: 0.76 3.31 -1.28; Zn 71: 3.59 -0.96 0.08; O 125: -2.98 0.43 -2.22; Zn 37: -0.80 3.67 -0.11; O 76: -0.05 -3.50 1.38; Zn 41: -1.15 2.72 2.62", "atoms": [{"line": "O 1s of atom 95", "is": "the most changed O within 4 Å", "neighbours_(and_how_many_O_each_metal_has)": "Zn at 2.02 Å (4 O), Zn at 2.04 Å (4 O), Zn at 2.05 Å (4 O), In at 2.20 Å (5 O)", "from_the_defect_Å": 2.07, "in_the_perfect_film": "Zn at 1.87 Å (4 O), Zn at 1.96 Å (4 O), In at 2.03 Å (5 O)", "moved_from_there_Å": 1.43, "initial-state_shift_in_r²SCAN_eV": 0.76, "of_which_the_change_from_the_perfect_film_eV": 1.26, "shift_with_the_hole_eV": {"r²SCAN": 0.57, "LAK": 0.59, "HSE06": 0.63}}, {"line": "Zn 2p of atom 31", "is": "the most changed metal within 4 Å", "neighbours": "O at 1.89, 1.92, 2.05 and 2.32 Å; nearest metal Zn at 2.83 Å", "from_the_defect_Å": 2.7, "in_the_perfect_film": "O at 1.93, 1.95, 1.96 and 2.06 Å; nearest metal Zn at 3.07 Å", "moved_from_there_Å": 0.64, "initial-state_shift_in_r²SCAN_eV": 0.01, "of_which_the_change_from_the_perfect_film_eV": 0.79, "shift_with_the_hole_eV": {"r²SCAN": 0.01, "LAK": -0.04, "HSE06": 0.03}}], "other_atoms_within_4_Å": {"columns": "the atom (and its neighbours), its distance from the defect in Å, its initial-state shift in r²SCAN, and the change in that from the perfect film, in eV", "rows": ["Zn 69 (4 O) 1.88 0.67 0.49", "O 81 (In2Zn2) 2.56 0.57 0.54", "In 5 (4 O, was 5 O) 2.62 0.29 0.30", "Zn 59 (4 O, was 5 O) 2.67 0.48 0.55", "O 91 (Zn4) 2.94 -0.45 0.24", "Zn 28 (4 O) 3.05 0.72 0.59", "O 99 (InZn3) 3.05 0.70 0.26", "O 140 (In2Zn2) 3.05 0.65 0.28", "O 146 (Zn4) 3.09 0.57 0.09", "O 124 (InZn2, was InZn3) 3.18 -0.26 0.15", "O 145 (Zn4) 3.39 -0.46 0.11", "Zn 21 (4 O) 3.56 -0.07 0.08", "O 121 (Zn4) 3.63 -0.41 0.13", "Zn 71 (4 O) 3.72 0.45 0.28", "O 125 (Zn3) 3.74 -0.16 0.26", "Zn 37 (5 O) 3.76 -0.59 0.08", "O 76 (In2Zn2) 3.77 0.38 -0.07", "Zn 41 (5 O) 3.95 -0.15 0.11"]}, "initial-state_shifts_in_r²SCAN_of_the_cell's_80_O": {"mean_change_from_the_perfect_film_of_the_11_within_4_Å_eV": 0.29, "greatest_eV": {"here": 0.76, "at_the_same_sites_in_the_perfect_film": 0.59}, "number_over_+0.8_eV": {"here": 0, "at_the_same_sites_in_the_perfect_film": 0}}, "rough_addition_to_the_shifts_beside_the_defect_if_it_were_alone,_with_no_background_or_free_carriers,_as_a_point_charge_in_the_film's_calculated_static_permittivity_eV": 0.41, "mean_seconds_for_one_hole_on_16_vCPUs,_with_the_last_two_starting_from_r²SCAN's_orbitals": {"the start in PBEsol": 192, "r²SCAN": 309, "LAK": 492, "HSE06": 2112}, "run_times": ["r²SCAN ground state, with core levels and field gradients, in VASP, 2 runs (152 to 153 atoms): 362 to 402 s each on 16 vCPUs (AMD EPYC, Intel Xeon).", "single points with a core hole in r²SCAN, then LAK, then HSE06, in VASP, 2 runs (152 atoms): 2,483 to 3,732 s each on 16 vCPUs (AMD EPYC, Intel Xeon).", "LAK ground state, with core levels and field gradients, in VASP (152 atoms): 650 s on 16 vCPUs (AMD EPYC).", "HSE06 ground state, with core levels and field gradients, in VASP (152 atoms): 2,260 s on 16 vCPUs (AMD EPYC)."]}